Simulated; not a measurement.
{"formula": "Ba3Nb2O2(PO4)4", "space_group": "P-1", "property": "doping limits", "method": {"name": "r²SCAN supercells of the charged native defects, at one k-point, corrected for their size, and set against HSE06's band edges", "program": "VASP 6.6.1, with our DFT code for the band edges and the permittivity, and pydefect 0.10.1 for the correction", "known_error": "Where two crystals' limits differed by 0.75 eV or more, the one with the lower value had reached the higher measured carrier density in 26 of 26 p-type pairs, mostly against three oxides, and 36 of 47 n-type ones, and in wide gaps the limits can be too hopeful by 0.7 eV or more."}, "notes": ["A limit is the Fermi level at which the first of these native defects costs nothing, and says nothing of whether a dopant dissolves or is shallow.", "Aligned by the mean electrostatic potential, HSE06's valence-band top lies 0.80 eV below r²SCAN's, and its conduction-band bottom 0.44 eV above r²SCAN's, whose gap is 3.66 eV with the supercell's settings. HSE06 can make a gap this wide too narrow, and both limits too hopeful. In our tests the limits were up to 0.7 eV too hopeful in main-group oxides and nitrides, and the gaps fell shortest in salts, while those of titanates and a tantalate were about right. The chemical potentials are bounded by the crystal's competing phases, calculated in our DFT code with r²SCAN at 0 K, and by O₂ at 1000 K and 1 bar, with free energies from CODATA and the NIST-JANAF tables. Any lower form of its own formula is ignored.", "The remaining notes are on the crystal's structure and ground state.", "In a wide-gap oxide of Ti, V, Nb, Ta, Mo or W, the gap in r²SCAN is typically 0 to 15% below the measured edge of absorption, by our tests."], "caution": "Some of these results are doubtful; see the notes after them.", "values": {"host_band_gap_eV": 4.89, "p_type_limit_above_valence_band_eV": null, "n_type_limit_below_conduction_band_eV": 0.15, "growth_for_these_limits": "the best for each doping", "are_only_lower_bounds": true}, "structure": {"cell": {"a": 4.943, "b": 8.986, "c": 9.564, "alpha": 87.42, "beta": 79.97, "gamma": 78.92}, "sites": [["Ba", "1a", 0, 0, 0], ["Ba", "2i", 0.5056, 0.7706, 0.4067], ["Nb", "2i", 0.2339, 0.6162, 0.7714], ["P", "2i", 0.2034, 0.6306, 0.1396], ["P", "2i", 0.3188, 0.1232, 0.2793], ["O", "2i", 0.034, 0.7525, 0.2406], ["O", "2i", 0.0462, 0.1871, 0.2169], ["O", "2i", 0.0652, 0.4902, 0.1396], ["O", "2i", 0.249, 0.0676, 0.4304], ["O", "2i", 0.232, 0.5691, 0.5956], ["O", "2i", 0.2558, 0.6919, 0.9878], ["O", "2i", 0.4677, 0.2608, 0.2865], ["O", "2i", 0.4881, 0.5718, 0.1913], ["O", "2i", 0.4935, 0.0011, 0.1797]], "relaxed_in": "r²SCAN", "starting_structure": "a measured one from the Crystallography Open Database"}, "ground_state": {"method": "r²SCAN", "program": "our DFT code", "energy_above_hull_meV_per_atom": 0, "magnetic_order": "none"}, "notes_on_the_results": {"notes": ["The limits are from vacancies of Ba, Nb, P and O; the vacancy of a whole PO₄ ion; interstitial Ba, Nb, P and O; the antisites O on Ba, O on Nb, O on P, Ba on O, Nb on O, Nb on Ba and P on O. Of the sites of O, only three were calculated. Net charges are in brackets, with any spin. With its electrons paired, each is taken at its usual charges, or, if it has none, at growing charges of both signs, up to one that is too great for it, and beyond 4 only as far as its ions' full charges lead. Unpaired electrons are tried where one of those states has a level for them. A listed state needn't be the defect's stable one anywhere in the gap, and at a high charge may include carriers that the host traps beside it. No molecular ion was calculated as an interstitial. The supercell has 81 atoms, and its images lie 11.1 Å apart. There, at one mean-value k-point, away from Γ, VASP relaxed 171 defect structures with PBEsol, and then, with r²SCAN, each defect's best at each charge that it held. A relaxation stops, often at its first step in the second functional, once it is predicted to gain under 4 meV more in the first or 8 meV in the second, and that gain is counted. One that runs out of steps may have up to 50 meV left. The size correction (after Kumagai and Oba) uses a static permittivity of 8.2 to 12.4 by axis.", "p-type limit: not settled, since a calculation gave no energy for Nb on Ba (3+) and the whole cell rearranged around the PO₄ vacancy (3+), which might pin first. The structures that did settle put it at 1.49 eV or more, counted from the valence-band top into the gap. With the Fermi level at that value, the O vacancy (2+) costs nothing. This is with chemical potentials, counted from the elements at 0 K, of −6.92 eV for Ba, −7.53 eV for Nb, −5.83 eV for P and −1.10 eV for O, in equilibrium with O₂ gas at 1000 K and 1 bar, solid Ba₂P₂O₇ from the Materials Project and solid NbO(PO₄) from the Materials Project.", "In that growth, with the Fermi level at the valence-band top, the formation energies, in the order in which the donors would pin it, are −2.98 eV for the O vacancy (2+), −5.25 eV for interstitial P (5+), −5.01 eV for interstitial Nb (5+), −1.96 eV for interstitial Ba (2+), −3.40 eV for interstitial P (4+, spin 1/2), −3.04 eV for interstitial Nb (4+, spin 1/2), −0.21 eV for Nb on O (5+), −0.13 eV for Nb on O (6+, spin 1/2), 0.03 eV for P on O (4+, spin 1/2), 0.02 eV for the O vacancy (+, spin 1/2), 0.59 eV for Ba on O (3+, spin 1/2), 1.42 eV for Nb on O (4+, spin 1/2), 2.50 eV for P on O (3+, spin 1), 2.12 eV for Ba on O (2+), 3.79 eV for Nb on O (3+, spin 1), 1.78 eV for interstitial Ba (+, spin 1/2), 4.80 eV for P on O (2+, spin 1/2), 6.27 eV for Nb on O (2+, spin 1/2), 5.43 eV for Ba on O (+, spin 1/2), 6.64 eV for O on P (+), 7.07 eV for P on O (+) and 9.95 eV for Nb on O (+). Where a defect costs more at a greater charge, by these energies it never takes that charge with the Fermi level in the gap. For Ba on O (4+), a lower form of Nb on O (3+, spin 1), Nb on O (7+), a lower form of P on O (3+, spin 1), P on O (5+) and P on O (7+) there is only a rough estimate from PBEsol, by which each would pin the Fermi level later. Around the O vacancy (2+), one O atom nearby moves 2.3 Å, into the empty site (so that the vacancy is then on that atom's site), and then has 1 P at 1.55 Å and 1 Nb at 2.17 Å.", "n-type limit: 0.15 eV, counted from the conduction-band bottom into the gap. With the Fermi level there, the Ba vacancy (2−) costs nothing. By HSE06's edges that is too near the edge to tell whether n-type doping is hindered. This is in the growth that favours n-type doping most, with chemical potentials, counted from the elements at 0 K, of −4.43 eV for Ba, −1.77 eV for Nb, −0.44 eV for P and −3.35 eV for O, in equilibrium with solid Ba₂P₂O₇ from the Materials Project, solid NbP from the Materials Project and solid BaNb₂O₆ from the Materials Project.", "In that growth, with the Fermi level at the conduction-band bottom, the formation energies, in the order in which the acceptors would pin it, are −0.31 eV for the Ba vacancy (2−), 0.43 eV for interstitial O (2−), 0.93 eV for O on Ba (4−), 0.76 eV for P on O (−), 4.02 eV for the Nb vacancy (5−), 4.44 eV for the P vacancy (5−), 3.21 eV for O on Ba (3−, spin 1/2), 4.41 eV for the Nb vacancy (4−, spin 1/2), 4.84 eV for the P vacancy (4−, spin 1/2), 7.70 eV for O on P (5−), 7.35 eV for O on Nb (4−, spin 1/2), 4.83 eV for O on Ba (2−), 8.03 eV for O on Nb (3−, spin 1), 9.39 eV for O on P (3−), 3.20 eV for the Ba vacancy (−, spin 1/2), 3.35 eV for interstitial O (−, spin 1/2), 10.05 eV for O on P (2−, spin 1/2), 10.63 eV for O on Nb (2−, spin 1/2), 7.52 eV for Nb on O (−), 8.27 eV for O on Ba (−, spin 1/2), 12.88 eV for O on P (−) and 13.61 eV for O on Nb (−, spin 1). For O on P (4−) there is only a rough estimate from PBEsol, by which it would pin the Fermi level later. Around the Ba vacancy (2−), its 9 nearest O (at first 2.73 to 3.08 Å away) move by up to 0.3 Å outwards and 0.2 Å inwards.", "O on Ba (2+), O on Ba (+), O on Nb (+), O on P (3+) and O on P (2+) are left out, since each doesn't hold that charge here, and takes electrons from the valence band or from distant atoms. The PO₄ vacancy (2+), interstitial O (3−), O on P (7−), O on P (6−), Ba on O (2−), Ba on O (−), Nb on O (3−), Nb on O (2−), P on O (3−) and P on O (2−) are left out, since each doesn't hold that charge here, and gives electrons to the conduction band or to distant atoms. O on Nb (5−) and O on Nb (7−) are left out, since each gave no energy, so a limit may in truth lie deeper in the gap. Whether a defect holds a charge was tested only in PBEsol or r²SCAN, so a state that is left out might be held with the Fermi level between r²SCAN's band edge and HSE06's. The n-type limit lies beyond r²SCAN's own band edge, so such a state could pin the Fermi level sooner. Nb on P wasn't calculated, being neutral at the ions' usual charges. But such an added ion may take another charge, so a limit may be too hopeful. One of the runs for each of O on Ba (4−), O on P (−), O on P (3−), O on P (5−), O on P (7−) and P on O (3−) gave no usable energy, so a cheaper form may have been missed. A hole or an electron in a wide orbital that is made of a band's own states is taken to move with that band's edge from r²SCAN to HSE06. The formation energies above include that change, which is 0.88 eV for Nb on O (−).", "A self-trapped electron in the perfect crystal, which isn't counted here, costs nothing with the Fermi level 0.99 eV below the conduction-band bottom, so by this method it pins the Fermi level there first."]}, "run_times": {"this_property": ["Our DFT code, r²SCAN single point (27 atoms, 24 k-points): 17 s on 4 vCPUs (AMD EPYC).", "Our DFT code, HSE06 single point with band energies (27 atoms, 16 k-points, bands at 1 k-point): 2.6 min on 16 vCPUs (AMD EPYC).", "Our DFT code, r²SCAN single point with band energies (27 atoms, 54 k-points, bands at 4 k-points): 11 s on 16 vCPUs (AMD EPYC).", "Our DFT code, r²SCAN DFPT Γ-point phonons, permittivity and Born charges with their ground state (27 atoms, 24 k-points, further k-points of its own for the field's response): 68 s on 16 vCPUs (AMD EPYC).", "pydefect, finite-size charge corrections, 204 runs: 2 to 5 s each on 4 vCPUs, summing to 7.8 min.", "Its runs, timed or not, include those on the perfect crystal, and any on an element, but not those behind its hull of competing phases."]}}